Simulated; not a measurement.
{"formula": "NiIn2Se4", "space_group": "P1", "property": "magnetic ground state among collinear orders", "method": {"name": "r²SCAN+rVV10", "program": "dft", "known_error": "On insulators without a U in our tests, it told rightly whether a magnet has a net moment or is an antiferromagnet in 124 of 135, missed measured ordered moments by 0.4 μB on average, and gave an order to 9 of 22 that really have none. Its competing phases and elements may have used any of our builds. Put on one zero, their energies agreed within 0.13 meV per atom in nine of ten, but about one magnetic run in fifty ended in another state."}, "notes": ["The moments are spins alone, and a site's is that within a sphere whose radius is about 0.4 of its atom's shortest bond.", "A label such as Se4 counts that element's sites, in the structure's order.", "Without a U, the gap in r²SCAN+rVV10 of a compound with moments on an open d shell can be several times too narrow."], "caution": "Some of these results are doubtful; see the notes after them.", "structure": {"cell": {"a": 5.506, "b": 5.706, "c": 6.931, "alpha": 67.49, "beta": 66.91, "gamma": 89.94}, "sites": [["Ni", "1a", 0, 0, 0], ["In", "1a", 0.4731, 0.492, 0.0034], ["In", "1a", 0.7101, 0.2314, 0.5074], ["Se", "1a", 0.0836, 0.6388, 0.271], ["Se", "1a", 0.302, 0.3971, 0.7334], ["Se", "1a", 0.5859, 0.0695, 0.2492], ["Se", "1a", 0.8863, 0.8656, 0.7539]], "relaxed_in": "r²SCAN+rVV10", "starting_structure": "a calculated one from the Open Quantum Materials Database"}, "values": {"magnetic_order": "antiferromagnetic", "kind_of_order_is_decided_in_this_method": true, "net_moment_μB_per_formula_unit": 0.0, "site_moments_μB": {"Ni": [1.36, -1.36], "Se4": [0.07, -0.07], "Se3": [0.06, -0.06], "Se1": [0.05, -0.05]}, "list_of_orders_from_another_structure_or_filling": [{"order": "the ground state's order (spins opposed in half of the Ni–Ni pairs at 5.54 Å and half at 7.09 Å)", "energy_meV_per_magnetic_atom": -101}, {"order": "parallel spins", "energy_meV_per_magnetic_atom": 0}, {"order": "spins opposed in all of the Ni–Ni pairs at 5.54 Å and half at 7.09 Å", "energy_meV_per_magnetic_atom": 1.1}, {"order": "spins opposed in none of the Ni–Ni pairs at 5.54 Å and all at 7.09 Å", "energy_meV_per_magnetic_atom": 7.9}]}, "ground_state": {"method": "r²SCAN+rVV10", "program": "dft", "energy_above_hull_meV_per_atom": 51}, "notes_on_the_results": {"notes": ["By their coarse meshes of k-points, the list's energies can be several meV off.", "The crystal's relaxation began in space group I-4 with 7 atoms in the primitive cell, and didn't keep that symmetry.", "Spins are parallel out to 5.51 Å, and opposed in all of the Ni–Ni pairs at 5.71 Å and in all at 6.93 Å. The spins form alternating (011) layers, 5.0 Å apart.", "This is the lowest state found from five collinear starts. The list's distances and energies, per Ni, are from rougher runs with fewer k-points, on the structure to which parallel spins first relaxed. With the two compared states relaxed and with the full k-points, this state lies 16.4 meV per Ni below parallel spins. The list leaves out the state without moments, which lies at +481. In the list, the states at 0, +1.1 and +7.9 are metals.", "Parallel spins gain 189 meV per Ni by a distortion that changes the crystal's symmetry, to which an opposed order led, and the comparison allows for that.", "The list is from before parallel spins gained 189 meV per Ni, so its differences hold much of that gain, and aren't couplings of the spins."]}}